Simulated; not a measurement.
{"formula": "SrGa", "space_group": "Cmcm", "property": "plasma frequency and Fermi velocity", "method": {"name": "r²SCAN", "program": "The DFT code and BoltzTraP2 26.3.1", "known_error": "In our tests on 28 metals, its plasma frequencies missed the measured ones by 13% in the median and were mostly too high, most of all in the magnets Fe and FeSn, at 1.7 and 2.6 times the measured."}, "notes": ["BoltzTraP2 interpolated the bands from 268 irreducible k-points. The sums over the Fermi surface are at 300 K, without spin–orbit coupling. The plasma frequency is Drude's, unscreened. All electrons are taken to have one mean free path λ, which isn't calculated. Correlations that make electrons heavier are left out."], "structure": {"cell": {"a": 4.801, "b": 11.803, "c": 4.415}, "sites": [["Sr", "4c", 0, 0.1414, 0.25], ["Ga", "4c", 0, 0.4425, 0.25]], "relaxed_in": "r²SCAN", "starting_structure": "a calculated one from the Alexandria database"}, "values": {"plasma_frequency_eV": 2.97, "rms_fermi_velocity_1e5_m_per_s": 3.67, "resistivity_times_mean_free_path_1e-16_ohm_m2": 22.1, "lowest_plasma_frequency_eV": 2.27, "highest_plasma_frequency_eV": 3.62, "resistivity_times_mean_free_path_along_best_axis_1e-16_ohm_m2": 15.1, "resistivity_times_mean_free_path_along_worst_axis_1e-16_ohm_m2": 35.7}, "ground_state": {"method": "r²SCAN", "program": "dft", "energy_above_hull_meV_per_atom": 25, "magnetic_order": "none"}, "notes_on_the_results": {"notes": ["The plasma frequency is 3.62 eV along c, 2.85 along a and 2.27 along b, with a root mean square of 2.97. On their own k-mesh, these sums have 0.78 states per eV and atom at the Fermi level.", "The resistivity times λ is 15.1 × 10⁻¹⁶ Ω m² along c, 24.2 along a and 35.7 along b, with a harmonic mean of 22.1."]}, "run_times": {"this_property": ["r²SCAN single point with band energies, 3 runs (4 atoms, 420 k-points): from 13 s (bands at 106 k-points) to 36 s (bands at 320 k-points) on 4 vCPUs (Intel Xeon), summing to 63 s.", "BoltzTraP2, band interpolation and Boltzmann transport, 2 runs (4 atoms, 4 bands): 5 s (106 irreducible k-points) and 5 s (268 irreducible k-points) on 4 vCPUs (Intel Xeon).", "Together these used 4.9 vCPU-minutes."]}}